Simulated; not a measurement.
{"formula": "Cs2MgZnAs2", "space_group": "Ibam", "property": "band gap", "method": {"name": "HSE06, without phonons or spin–orbit coupling, but for the values that name the coupling", "program": "dft", "known_error": "In our tests on 150 semiconductors to which it gave 1 to 4 eV, HSE06 missed the measured gap by 0.3 eV on average, and was up to about 1 eV too narrow in ionic ones."}, "notes": ["In our tests on 16 gaps under 4 eV, HSE06 with the coupling was 0.2 eV narrower than measured on average, and it can be 1 eV narrower in an ionic crystal.", "Coordinates of k are in the reciprocal axes of the conventional cell."], "caution": "The crystal's structure or ground state is in some doubt; see the notes after the results.", "values": {"band_gap_eV": 1.26, "gap_type": "indirect", "valence_top_at": "zone-boundary point k = (0, 1, 0)", "conduction_bottom_at": "Γ", "least_direct_gap_eV": 1.3, "least_direct_gap_at": "Γ", "band_gap_with_spin_orbit_eV": 1.17}, "structure": {"cell": {"a": 6.332, "b": 17.154, "c": 6.372}, "sites": [["Cs", "8j", 0.2462, 0.3227, 0], ["Mg", "4a", 0, 0, 0.25], ["Zn", "4b", 0.5, 0, 0.25], ["As", "8j", 0.2393, 0.5828, 0]], "relaxed_in": "r²SCAN+rVV10", "starting_structure": "a calculated one from the Alexandria database"}, "ground_state": {"method": "r²SCAN+rVV10", "program": "dft", "energy_above_hull_meV_per_atom": 14, "band_gap_eV": 0.92, "magnetic_order": "none"}, "notes_on_the_results": {"notes": ["The gap with spin–orbit coupling is HSE06's, less the 0.09 eV that the coupling takes from the gap in r²SCAN on this structure.", "The remaining notes are on the crystal's structure and ground state.", "The crystal's strongest bonds, judged by their lengths, formed layers before its relaxation, and now form a three-dimensional network."]}, "run_times": {"this_property": ["HSE06 single point with band energies (12 atoms, 64 k-points, bands at 1 k-point): 24 s on 16 vCPUs (AMD EPYC).", "r²SCAN single point, 2 runs (12 atoms): 10 s (32 k-points) and 18 s (120 k-points) on 4 vCPUs (Intel Xeon).", "r²SCAN single point with band energies (12 atoms, 64 k-points, bands at 93 k-points): 18 s on 16 vCPUs (Intel Xeon).", "r²SCAN single point with band energies (12 atoms, 64 k-points, bands at 8 k-points): 21 s on 4 vCPUs (Intel Xeon).", "r²SCAN+SOC single point with band energies (12 atoms, 72 k-points, with a search for the band edges over many further k-points): 18 s on 16 vCPUs (Intel Xeon).", "Together these used 19 vCPU-minutes.", "Of these, the runs added for a study of the band edges with spin–orbit coupling (methods run: r²SCAN, r²SCAN+SOC) used 13 vCPU-minutes.", "A calculation may also rest on runs that weren't added for it."]}}